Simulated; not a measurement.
{"formula": "B2CS", "space_group": "I-42d", "property": "Bader charges", "method": {"name": "r²SCAN, with Bader's analysis of the density", "program": "our DFT code", "known_error": "In our tests on over 100 crystals, our DFT code's and VASP's mean charges of an element differed by 0.01 e in the median, and by about 0.3 e at most, in perchlorates, where our DFT code's match a calculation with all the electrons."}, "notes": ["A Bader charge is not an oxidation state: in a salt it's usually smaller, and in an alloy it also counts how the atoms share the space.", "Our own script averages the atoms' charges, and gives any maximum of the density on a bond between two like atoms of a non-metal or metalloid to those atoms.", "The remaining notes are on the crystal's structure and ground state.", "The gap in r²SCAN is typically 20 to 30% too narrow, by our tests."], "structure": {"cell": {"a": 4.149, "c": 8.201}, "sites": [["B", "8d", 0.1853, 0.25, 0.125], ["C", "4a", 0, 0, 0], ["S", "4b", 0, 0, 0.5]], "relaxed_in": "r²SCAN", "starting_structure": "a calculated one from the Alexandria database"}, "values": {"mean_charges_e": {"B": 1.78, "C": -2.3, "S": -1.26}, "mean_basin_volumes_Å3": {"B": 3.0, "C": 12.8, "S": 16.6}}, "ground_state": {"method": "r²SCAN", "program": "our DFT code", "energy_above_hull_meV_per_atom": 75, "magnetic_order": "none"}, "run_times": {"this_property": ["Our DFT code, r²SCAN single point with Bader charges (8 atoms, 600 k-points): 17 s on 4 vCPUs (AMD EPYC)."]}}